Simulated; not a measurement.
{"formula": "AgPdZr2F11", "space_group": "C2/m", "property": "Raman spectrum", "method": {"name": "harmonic modes at Γ, from force constants by displacements in r²SCAN, and Raman tensors by perturbation theory in PBEsol, with Placzek's formula for a powder's areas at 532 nm and 300 K, off resonance", "program": "The DFT code, with our own scripts for the modes, their symmetries and their areas", "known_error": "In our tests on 11 magnets with a gap, ten of them with a U, half of 62 measured Raman lines were met within 1.2%, and nine in ten within 3.8%."}, "notes": ["Strongest means of largest area. Widths aren't calculated, and a narrow line may stand taller.", "At third order the DFT code takes a magnet only in a GGA without a U, whose gap is usually far too narrow, and the response may then be several times too large. So the lines' areas, the permittivity and any longitudinal frequency are unsettled, and nothing that rests on them counts as a value.", "A mode whose frequency is imaginary or zero has no Raman strength.", "Only a few kinds of bond are examined in naming a mode's motion, so it may also stretch others.", "The magnetic order has less symmetry than the atoms, and the modes are averaged over its domains, so any splitting that it causes is left out.", "Scattering by magnons is left out.", "A negative frequency is an imaginary one.", "The remaining notes are on the crystal's structure and ground state.", "r²SCAN can choose the wrong magnetic order, or give one to a crystal that really has none."], "caution": "Some of these results are doubtful; see the notes after them.", "values": {"lines_allowed_by_symmetry": 18, "strongest_line_cm-1": null, "strongest_line_percent_of_area": null, "strongest_line_efficiency_1e-9_per_cm_per_sr": null, "total_efficiency_1e-9_per_cm_per_sr": null, "lines": [{"frequency_cm-1": -15, "symmetry": "Bg", "area_percent_of_strongest": null, "kinetic_energy_and_motion": "F 100%"}, {"frequency_cm-1": 73, "symmetry": "Ag", "area_percent_of_strongest": null, "kinetic_energy_and_motion": "F 86%"}, {"frequency_cm-1": 81, "symmetry": "Bg", "area_percent_of_strongest": null, "kinetic_energy_and_motion": "F 98%"}, {"frequency_cm-1": 115, "symmetry": "Bg", "area_percent_of_strongest": null, "kinetic_energy_and_motion": "F 87%"}, {"frequency_cm-1": 129, "symmetry": "Ag", "area_percent_of_strongest": null, "kinetic_energy_and_motion": "F 95%"}, {"frequency_cm-1": 160, "symmetry": "Ag", "area_percent_of_strongest": null, "kinetic_energy_and_motion": "F 85%, Zr 15%"}, {"frequency_cm-1": 176, "symmetry": "Bg", "area_percent_of_strongest": null, "kinetic_energy_and_motion": "F 60%, Zr 40%"}, {"frequency_cm-1": 201, "symmetry": "Ag", "area_percent_of_strongest": null, "kinetic_energy_and_motion": "F 57%, Zr 43%"}, {"frequency_cm-1": 221, "symmetry": "Bg", "area_percent_of_strongest": null, "kinetic_energy_and_motion": "F 96%"}, {"frequency_cm-1": 240, "symmetry": "Bg", "area_percent_of_strongest": null, "kinetic_energy_and_motion": "F 78%, Zr 22%"}, {"frequency_cm-1": 254, "symmetry": "Ag", "area_percent_of_strongest": null, "kinetic_energy_and_motion": "F 82%, Zr 18%"}, {"frequency_cm-1": 322, "symmetry": "Ag", "area_percent_of_strongest": null, "kinetic_energy_and_motion": "Zr 74%, F 26%"}, {"frequency_cm-1": 374, "symmetry": "Bg", "area_percent_of_strongest": null, "kinetic_energy_and_motion": "F 93%; stretches Zr–F"}, {"frequency_cm-1": 448, "symmetry": "Bg", "area_percent_of_strongest": null, "kinetic_energy_and_motion": "F 88%; stretches Zr–F"}, {"frequency_cm-1": 459, "symmetry": "Ag", "area_percent_of_strongest": null, "kinetic_energy_and_motion": "F 96%; stretches Zr–F"}, {"frequency_cm-1": 503, "symmetry": "Ag", "area_percent_of_strongest": null, "kinetic_energy_and_motion": "F 93%; stretches Zr–F"}, {"frequency_cm-1": 568, "symmetry": "Ag", "area_percent_of_strongest": null, "kinetic_energy_and_motion": "F 82%, Zr 18%; stretches Zr–F"}, {"frequency_cm-1": 601, "symmetry": "Ag", "area_percent_of_strongest": null, "kinetic_energy_and_motion": "F 99%; stretches Zr–F"}], "optical_modes_by_where_symmetry_allows_them": {"Raman": "10Ag + 8Bg", "infrared": "9Au + 15Bu"}, "mean_electronic_permittivity_in_PBEsol": null}, "structure": {"cell": {"a": 9.461, "b": 6.992, "c": 7.842, "beta": 116.26}, "sites": [["Ag", "2a", 0, 0, 0], ["Pd", "2c", 0, 0, 0.5], ["Zr", "4i", 0.4931, 0, 0.7638], ["F", "2d", 0, 0.5, 0.5], ["F", "4g", 0, 0.3361, 0], ["F", "4i", 0.2555, 0, 0.6539], ["F", "4i", 0.2767, 0, 0.1078], ["F", "8j", 0.0171, 0.2151, 0.3081]], "relaxed_in": "r²SCAN", "starting_structure": "a measured one from the Crystallography Open Database"}, "ground_state": {"method": "r²SCAN", "program": "dft", "energy_above_hull_meV_per_atom": 22, "magnetic_order": "antiferromagnetic"}, "notes_on_the_results": {"notes": ["By the unsettled areas, the line of largest area above 50 cm⁻¹, at 568 cm⁻¹ and of symmetry Ag, has an efficiency of 71105 × 10⁻⁹ per cm and steradian, and 71% of the area of all the lines above 50 cm⁻¹. Together, they have 100133 × 10⁻⁹ per cm and steradian.", "In the vibration at 568 cm⁻¹, with the largest move of an atom taken as 0.1 Å, the first-order changes of length include −0.12 to +0.13 Å for Zr–F (1.95 to 2.15 Å long, and changing most at 1.95), +0.06 to +0.08 Å for Pd–F (2.17 to 2.18 Å long) and −0.10 to −0.01 Å for Ag–F (2.35 to 2.79 Å long, and changing most at 2.37).", "For the three strongest lines by the unsettled areas, the sites with at least 15% of the kinetic energy are: F4 (30%), F5 (21%), F3 (21%) and Zr (18%) in the Ag line at 568 cm⁻¹; F5 (50%) and F3 (33%) in the Ag line at 73 cm⁻¹; F3 (54%), F4 (19%) and Zr (15%) in the Ag line at 160 cm⁻¹. An element's sites are numbered in the structure's order.", "With a least direct gap of only 0.77 eV in PBEsol, the Raman strengths are rough, and in our test a gap of 1.2 eV gave ZnO the wrong strongest line. They grow fast as a gap narrows, so any error in the gap shows in them, and a laser of 2.33 eV that is near the real gap, or above it, gives other strengths, by resonance.", "The lowest frequency is too near zero to tell whether the crystal would distort, since for such a vibration a real one under 29 cm⁻¹ can't be told from an imaginary one.", "Its harmonic spectrum, by frozen waves, leaves it unsettled whether any mode is imaginary. The lowest came out at 15i cm⁻¹ at Γ.", "The remaining notes are on the crystal's structure and ground state.", "Without a U, the gap in r²SCAN of a compound with moments on an open d shell can be several times too narrow."]}, "run_times": {"this_property": ["r²SCAN finite-difference Γ-point phonons with their ground state, 2 runs (30 atoms, spin-polarised): 76 min (60 k-points) and 3.6 h (216 k-points) on 16 vCPUs (AMD EPYC).", "PBEsol single point, 2 runs (30 atoms, spin-polarised): 15 s (24 k-points) and 37 s (96 k-points) on 16 vCPUs (AMD EPYC).", "PBEsol DFPT Raman tensors and χ⁽²⁾ with their ground state (30 atoms, 36 k-points, 96-point k-mesh for the field's response in a reduced basis, spin-polarised): 97 min on 32 vCPUs (Intel Xeon).", "PBEsol single point with band energies, 2 runs (30 atoms, 96 k-points, spin-polarised): 69 s (bands at 74 k-points) and 91 s (bands at 185 k-points) on 16 vCPUs (AMD EPYC).", "Together these used 130 vCPU-hours."]}}